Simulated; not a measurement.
{"formula": "LaNi2GaAs", "space_group": "P4/nmm", "property": "optical response and colour of a metal", "method": {"name": "r²SCAN", "program": "dft", "known_error": "In our tests on 21 metals, its reflectance near 633 nm missed the measured one by 4 percentage points in the median, but by 19 to 28 in copper, TiN and AuAl₂, and in an earlier test by 38 in VN."}, "notes": ["The spectrum is that of independent particles, without local fields or spin–orbit coupling. The free electrons' damping isn't calculated, but taken as 0.1 eV. The transitions between bands are smeared by 0.1 eV, and their lifetimes, which would smooth peaks and dips, are left out.", "A reflectance is a flat surface's at normal incidence, and the colour is that of its mirror reflection in daylight. They and ε are means over polarisations. The film is free-standing and has that mean ε, and the sunlight is AM1.5G. The sphere is far smaller than the wavelength, and a value for a range is a mean over photon energy.", "r²SCAN misplaces the f levels of La, so the transitions from or to them are unreliable.", "The lowest plasmon is taken as the first energy at which ε₁ rises through zero with an ε₂ under 2, or under 5 if that zero is sharp. The strongest peak of energy loss can lie far higher. Over 8 eV ε₁ often grazes zero, so the plasmon can be many eV wide, and another zero could have counted. Its energy hasn't been tested against measurement."], "values": {"unscreened_plasma_energy_of_free_electrons_eV": 4.17, "least_unscreened_plasma_energy_over_polarisations_eV": 3.39, "polarisation_of_plasmon_and_onset": "across c", "lowest_plasmon_eV": 14.48, "interband_onset_eV": null, "reflectance_percent": {"450 nm": 41, "550 nm": 44, "633 nm": 45, "650 nm": 47}, "permittivity_at_633_nm": {"ε1": -0.02, "ε2": 12}, "interband_ε2": {"0.5 eV": 75, "0.75 eV": 36, "1 eV": 22, "1.25 eV": 15, "1.5 eV": 14, "2 eV": 12, "3 eV": 10, "5 eV": 8.6}, "plasmonic_quality_−ε1/ε2_at_633_nm": 0.0, "colour_CIELAB": {"L*": 72, "a*": 1, "b*": 2, "C*": 2}, "sunlight_absorbed_by_an_opaque_piece_percent": 45, "daylight_through_a_10_nm_film_percent": 36, "width_of_hyperbolic_range_eV": 0.0, "absorption_of_a_small_sphere_in_water_um2_per_um3": {"400 to 700 nm": 20, "700 to 1350 nm": 7.8}, "mean_interband_ε2_from_800_to_2500_nm": 28}, "structure": {"origin_choice": 2, "cell": {"a": 4.167, "c": 9.786}, "sites": [["La", "2c", 0.25, 0.25, 0.2428], ["Ni", "2a", 0.75, 0.25, 0], ["Ni", "2c", 0.25, 0.25, 0.6307], ["Ga", "2b", 0.75, 0.25, 0.5], ["As", "2c", 0.25, 0.25, 0.8717]], "relaxed_in": "r²SCAN", "starting_structure": "a calculated one from the Open Quantum Materials Database"}, "ground_state": {"method": "r²SCAN", "program": "dft", "energy_above_hull_meV_per_atom": 119, "magnetic_order": "none"}, "notes_on_the_results": {"notes": ["The free electrons' plasma energy is 4.17 eV (4.5 across c and 3.4 along c). The plasmon is given for light polarised across c, where the crystal conducts best. That polarisation's ε₁ first rises through zero at 1.39 eV, but with an ε₂ of 17 that is too damped to count as a plasmon. The lowest zero that is sharp, or has little loss, is the plasmon at 14.48 eV.", "Up to 8 eV, the mean ε₂ of the transitions between bands has a local peak of 12 at 4.4 eV. For light polarised across c, the ε₂ of the transitions between bands is already over 1 at 0.3 eV, the lowest energy that is looked at, so no onset is given. A clear window, in which it stays under 1 just above the plasmon, is looked for only where the plasmon lies under 5 eV.", "At 633 nm, by axis, ε is 0.49 + 15i across c and −1.1 + 6.9i along c. Depending on the polarisation, it reflects 48% across c and 40% along c, a contrast of 8 points.", "Between 0.5 and 5 eV, a small sphere of it in water absorbs with its most prominent peak at 3.40 eV, where its cross-section for each volume is 33 μm² per μm³ and ε is 1.3 + 7.4i for the polarisation that absorbs most. By 5 eV that cross-section has risen further, to 53. The sphere's plasmon needs ε₁ near −3.5 and a small ε₂.", "From 5.80 eV to 6.70 eV, ε₁ is negative for one polarisation and positive for another, and that is the widest of several such stretches. But to count as hyperbolic it has to be larger in size than ε₂ in both, and no such range is 0.05 eV wide. Within that stretch it comes nearest at 6.32 eV, where ε is 1.6 + 7.9i across c and −2.1 + 8.2i along c."]}, "run_times": {"this_property": ["r²SCAN single point with independent-particle optics (10 atoms, 384 k-points, 192-point k-mesh for the optics, 173 bands, k·p interpolation between the k-points): 93 s on 4 vCPUs (AMD EPYC)."]}}